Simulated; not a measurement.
{"step": "CH3OH* → CH3O* + H*", "covered_by": "Cl*, 6 in the cell, or 5.9 a nm²", "face": "Ru(0001)", "about": "Part of a network of reactions for the thermal atomic layer deposition of Ru on itself. The slab was cut from the crystal at rev-vdW-DF2's lattice (a = 2.711, c = 4.276 Å), and is 6.4 Å thick, with its lowest 50% of atoms held. In rev-vdW-DF2's tests of this slab with Cl, CO and an adatom, a finer k-mesh than the energies' moved an energy of adsorption by up to 0.01 eV (0.5%), a wider cell (where the site was the same) by 0.01 eV (0.6%), and more held layers by 0.07 eV (3.3%), where the percentages are of those energies' mean size.", "method": "Plane-wave PAW DFT in our DFT code. rev-vdW-DF2 made the structures and vibrations, from starts that learned potentials proposed, and r²SCAN+rVV10, optB88-vdW and RPBE are single points on those structures. optB88-vdW is close kin to rev-vdW-DF2, so their agreement shows little. RPBE has no dispersion, so it binds large fragments too weakly, to the slab and to each other. A star marks what is adsorbed. Energies are electronic, with no zero-point energy unless they say so. PET-MAD ran with D3 dispersion. The slab is Ru64, with its lowest 32 atoms held, in a cell of 1.02 nm² by 25 Å, with a dipole correction. Its k-mesh is 2×2 shifted for structures and 3×3 shifted for energies, which are extrapolated from a Gaussian smearing of 0.2 eV. Each energy had a search for lower electronic states. rev-vdW-DF2's also tested for a magnet, and the other methods have spin only where it found one. In a bond or a structure the slab's atoms are marked (s) and the layer's (l), and z is from the slab's highest atom under the layer alone. Atoms count as bonded within 1.22 times the sum of their covalent radii plus 0.1 Å, and hollows of different stacking aren't told apart. Wavenumbers are with the slab held still, so by the reduced mass the stretch of a bond to one of its atoms is too low, by up to about half where that atom is much the lighter. The layer is held still too, so the stretch of a heavy atom's bond to one of its light atoms can be several times too low. The layer's copies are spectators, and whatever the equation names is added to them. Every structure has that same count, which stay whole on the slab but are arranged anew, and its energy is taken against the layer alone, as its own search arranged it, which needn't be the lowest way. What is added can squeeze the spectators into the rest of a small cell, which can cost more than on a wide face at this coverage. Only a metal atom that is added, bare or in a complex, may bond to spectators, and not if one of its ligands is their like. Any other bond to one counts as another species, and so as another step. Whether such a layer would form, or last at a process's temperature, isn't tested here. Each reactant and product is at its lowest found, in a cell of its own with the whole layer.", "the_layer_alone_in_rev-vdW-DF2": {"copies_by_their_bonds": {"Cl to 3 Ru": 4, "Cl to 2 Ru": 2}}, "search": "The learned potential PET-MAD began 18 scans and 40 guesses with the bonds half made, tried tops in 64 further arrangements of the spectators, and refined the lowest. DFT tried 3 of its lowest paths, and a lower one may exist. Moves between sites, of the spectators too, are taken to be faster than the step.", "known_errors": ["Against 15 barriers of small molecules on Ru, Rh, Ir and NiAl, derived from measurements (three are those of functionals that match molecular beams, one of them RPBE), the mean absolute error was 0.41 eV (46% of the mean size) in rev-vdW-DF2, 0.50 (55%) in r²SCAN+rVV10, 0.35 (39%) in optB88-vdW and 0.16 (18%) in RPBE. On average rev-vdW-DF2 put the 7 from the gas 0.56 eV (77%) too low, the 5 splittings on the surface 0.29 eV (31%) too low and the 3 recombinations 0.28 eV (22%) too high. In rev-vdW-DF2, 29 differences between them of over 0.2 eV (0.87 on average) were 58% off, and 86% had the right sign. So rev-vdW-DF2 missed our pass mark (0.2 eV and 25%, with differences under 50% off and 85% right in sign). RPBE met it. Trends between faces are barely tested. No measured case had a halogen, a precursor or a large ligand, or was on Mo or a silicide.", "That check is of clean faces. Among spectators only two values were checked, water's binding among O on Ru and CO's barrier to burning among O on Rh (with 0.44 of a layer, against the measured 0.5), and the mean absolute error was 0.18 eV (20% of the mean size) in rev-vdW-DF2, 0.33 (37%) in r²SCAN+rVV10, 0.18 (21%) in optB88-vdW and 0.27 (30%) in RPBE. These are too few for a pass.", "A lower arrangement may exist. A fragment that is no step's reactant has seldom had such a start.", "Of 161 random states and tops on covered faces, a search twice as long from another seed found one lower by over 0.1 eV for 29 (18%), by 1.12 eV at most, and only a higher one for 25. It found one for 1 of the 2 that had none.", "In 14 random cases with no spin in the narrower cells, VASP's r²SCAN+rVV10 gave the saddles' heights over their two ends within 0.008 eV of this program's on average (1.0% of their mean size), and 0.04 eV at worst."], "outcome": "The top is a saddle that was converged on DFT's forces, with a negative curvature along its mode. DFT relaxations from its two sides gave the structures before and after it. Those could stop at 0.05 eV/Å, so either may be a shelf and no true minimum.", "top_above_the_reactants_eV": {"covered": {"rev-vdW-DF2": 0.97, "r²SCAN+rVV10": 1.09, "optB88-vdW": 1.03, "RPBE": 1.07, "range": "0.12 eV, 12% of their mean size (0.12 eV without RPBE)"}, "clean": {"rev-vdW-DF2": 0.74, "r²SCAN+rVV10": 0.8, "optB88-vdW": 0.78, "RPBE": 0.84}}, "top_above_the_free_molecule_eV": {"covered": {"rev-vdW-DF2": 0.07, "r²SCAN+rVV10": 0.02, "optB88-vdW": 0.03, "RPBE": 0.91, "range": "0.89 eV, 346% of their mean size (0.05 eV without RPBE)", "signs": "too near zero to tell"}, "clean": {"rev-vdW-DF2": -0.02, "r²SCAN+rVV10": -0.11, "optB88-vdW": 0.0, "RPBE": 0.72}}, "top_above_the_products_eV": {"covered": {"rev-vdW-DF2": 0.92, "r²SCAN+rVV10": 1.06, "optB88-vdW": 0.94, "RPBE": 0.8, "range": "0.26 eV, 28% of their mean size (0.14 eV without RPBE)"}, "clean": {"rev-vdW-DF2": 1.43, "r²SCAN+rVV10": 1.57, "optB88-vdW": 1.43, "RPBE": 1.3}}, "reaction_energy_eV": {"covered": {"rev-vdW-DF2": 0.05, "r²SCAN+rVV10": 0.03, "optB88-vdW": 0.09, "RPBE": 0.27, "range": "0.24 eV, 218% of their mean size (0.06 eV without RPBE)", "signs": "too near zero to tell"}, "clean": {"rev-vdW-DF2": -0.69, "r²SCAN+rVV10": -0.77, "optB88-vdW": -0.65, "RPBE": -0.46}}, "rise_of_the_top_from_the_clean_face_eV": {"rev-vdW-DF2": 0.09, "r²SCAN+rVV10": 0.13, "optB88-vdW": 0.03, "RPBE": 0.19, "range": "0.16 eV, 145% of their mean size (0.10 eV without RPBE)", "signs": "too near zero to tell"}, "rates": {"about": "By transition-state theory, at kT/h over the highest in free energy of the top and the two sides, with no tunnelling, diffusion or count of equivalent paths. Where two fragments meet, a constant is per site, and is to be multiplied by both coverages. The adsorbate's atoms vibrate harmonically on a rigid slab, with imaginary modes and those under 50 cm⁻¹ raised to that, which understates the entropy of what is loosely bound. They leave out the layer's own vibrations and the entropy of its arrangements.", "°C": [200, 300, 400], "forward": {"rev-vdW-DF2_zero_point_change_to_the_top_eV": -0.24, "rev-vdW-DF2_prefactor_over_the_top_at_300_°C_per_s": "1.1e+13", "log10_rate_constant_per_s": {"rev-vdW-DF2": [5.2, 6.6, 7.6], "r²SCAN+rVV10": [3.9, 5.6, 6.8], "optB88-vdW": [4.5, 6.1, 7.2], "RPBE": [4.1, 5.7, 6.9], "range": [1.3, 1.0, 0.8], "range_without_RPBE": [1.3, 1.0, 0.8]}}, "backward": {"rev-vdW-DF2_zero_point_change_to_the_top_eV": -0.1, "rev-vdW-DF2_prefactor_over_the_top_at_300_°C_per_s": "3.6e+13", "log10_rate_constant_per_s": {"rev-vdW-DF2": [4.7, 6.4, 7.5], "r²SCAN+rVV10": [3.2, 5.1, 6.5], "optB88-vdW": [4.5, 6.2, 7.3], "RPBE": [6.0, 7.4, 8.4], "range": [2.8, 2.3, 1.9], "range_without_RPBE": [1.5, 1.3, 1.0]}}, "from_the_gas": {"about": "Of an ideal gas that is trapped at every collision, and then either leaves or takes this step, on 15 sites a nm². It assumes a free way to where the path begins, which may be a ready hole in the layer, so the real chance may be orders of magnitude lower.", "collisions_per_site_and_s_at_10_Pa": [14000.0, 13000.0, 12000.0], "log10_chance_per_collision_if_the_way_in_is_free": {"rev-vdW-DF2": [-2.8, -2.8, -2.8], "r²SCAN+rVV10": [-2.2, -2.3, -2.4], "optB88-vdW": [-2.3, -2.4, -2.4], "RPBE": [-11.8, -10.2, -9.1], "range": [9.6, 7.9, 6.7], "range_without_RPBE": [0.6, 0.5, 0.4]}}}, "in_rev-vdW-DF2": {"apart": {"CH3OH*": "O to 1 Ru", "CH3O*": "O to 3 Ru", "H*": "H to 3 Ru"}, "along_the_path": {"before": {"eV_against_the_top_on_the_structures_mesh": -0.95, "parting_O5–H6_Å": 0.98, "bonded": "O to 1 Ru"}, "top": {"eV_against_the_top_on_the_structures_mesh": 0.0, "parting_O5–H6_Å": 1.45, "bonded": "O to 1 Ru; H to 1 Ru"}, "after": {"eV_against_the_top_on_the_structures_mesh": -0.5, "parting_O5–H6_Å": 2.38, "bonded": "O to 1 Ru; H to 3 Ru"}}, "at_the_top": {"bonds_to_the_slab_Å": {"O5–Ru(s)": [2.07], "H6–Ru(s)": [1.93]}, "own_bonds_Å": {"C1–H2": 1.1, "C1–H3": 1.1, "C1–H4": 1.1, "C1–O5": 1.43}, "bader_charge_e": -0.32, "bader_charges_e": {"C1": 0.48, "H2": 0.02, "H3": 0.02, "H4": 0.03, "O5": -0.96, "H6": 0.1}, "work_function_eV": {"the_layer_alone": 5.26, "with_it": 5.13}, "wavenumbers_cm-1": "1132i 84 110 124 185 213 368 534 951 996 1114 1115 1403 1421 1426 2906 2977 2986", "to_the_nearest_spectators_Å": ["H3–Cl(l) 2.90", "H2–Cl(l) 2.95", "H3–Cl(l) 2.97"], "structure_Å": "C1 0.00 0.00 3.09; H2 0.57 0.93 2.90; H3 0.71 -0.84 3.20; H4 -0.58 0.11 4.02; O5 -0.94 -0.27 2.04; H6 -0.67 -1.45 1.26; Ru(s) -0.76 0.14 0.02; Ru(s) 0.59 -2.27 0.05; Cl(l) 1.42 -3.41 2.06; Cl(l) -0.10 3.66 2.05; Cl(l) 3.37 -0.51 1.94"}}, "doubts": ["The barrier to getting through the layer from the gas has no estimate here, and may be what limits this step."], "run_times": ["a search for a fragment's layers with the learned potential PET-MAD (77 atoms): 969 s on 16 vCPUs (AMD EPYC).", "anneals by molecular dynamics, and relaxations with a learned potential, and not DFT (70 atoms): 92 s on one shared H100.", "relaxations with a learned potential, and not DFT (70 atoms): 1 s on one shared H100.", "rev-vdW-DF2 relaxation of a slab in our DFT code, 4 runs (70 atoms): 33 to 39 s each on 16 vCPUs (AMD EPYC).", "rev-vdW-DF2 single point on a slab in our DFT code, with a search for lower electronic states, 4 runs (70 to 76 atoms): 27 to 1,016 s each on 16 vCPUs (AMD EPYC, Intel Xeon).", "a search for a fragment's poses with the learned potential PET-MAD (70 atoms): 134 s on 16 vCPUs (AMD EPYC).", "a search for a step's saddles with the learned potential PET-MAD, 2 runs (70 to 76 atoms): 313 to 1,690 s each on 16 vCPUs (AMD EPYC, Intel Xeon).", "a search for a fragment's poses among spectators with the learned potential PET-MAD (76 atoms): 350 s on 16 vCPUs (Intel Xeon).", "rev-vdW-DF2 search for a saddle and its ends in our DFT code, with the learned potential PET-MAD choosing the steps (76 atoms): 2,386 s on 16 vCPUs (Intel Xeon).", "r²SCAN+rVV10 single point on a slab in our DFT code, with a search for lower electronic states, 2 runs (70 to 76 atoms): 141 to 184 s each on 16 vCPUs (AMD EPYC).", "optB88-vdW single point on a slab in our DFT code, with a search for lower electronic states, 2 runs (70 to 76 atoms): 41 to 55 s each on 16 vCPUs (AMD EPYC).", "RPBE single point on a slab in our DFT code, with a search for lower electronic states, 2 runs (70 to 76 atoms): 38 to 60 s each on 16 vCPUs (AMD EPYC).", "rev-vdW-DF2 force constants of an adsorbate by finite differences in our DFT code (76 atoms): 1,517 s on 16 vCPUs (Intel Xeon)."]}